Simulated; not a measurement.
{"formula": "PuSnBr5", "space_group": "P-1", "property": "relaxed structure and formation energy", "method": {"name": "r²SCAN+rVV10", "program": "dft", "known_error": "On compounds of Pa to Cm in our tests, with or without rVV10, it missed over 50 measured formation enthalpies by 0.07 to 0.08 eV per atom and 147 volumes by 2.2% on average. Its competing phases and elements may have used any of our builds. Put on one zero, their energies agreed within 0.13 meV per atom in nine of ten, but about one magnetic run in fifty ended in another state."}, "notes": ["A learned potential took the relaxation's first steps, and DFT finished it. No distortion of lower symmetry was looked for, except any that an order of spins or orbitals brings, so the crystal may be unstable against one.", "In our tests the cohesive energies of Th to Cm missed by up to 1 eV per atom.", "The density takes Pu's mass number as 244.", "A label such as Br1 counts that element's sites, in the structure's order.", "A partly filled 5f shell has several states in r²SCAN, and a calculation can end in one that is up to 0.1 eV per atom above the lowest, with another gap and another ranking of the magnetic orders.", "The moments on plutonium are the spins alone, without the orbital moment, which opposes the spin and is usually as large or larger. The real moments on plutonium, and their order, may be quite different, or they may vanish. With five 5f electrons plutonium's real moment is about 1 μB at most, and with six it is zero, so a larger spin here doesn't mean a larger real moment.", "Plutonium has no stable isotope, so this crystal is radioactive.", "r²SCAN+rVV10 can choose the wrong magnetic order, or give one to a crystal that really has none."], "caution": "Some of these results are doubtful; see the notes after them.", "structure": {"cell": {"a": 4.431, "b": 7.749, "c": 13.317, "alpha": 89.45, "beta": 88.9, "gamma": 89.86}, "sites": [["Pu", "2i", 0.2494, 0.4291, 0.347], ["Sn", "2i", 0.3466, 0.9246, 0.8554], ["Br", "2i", 0.2466, 0.3567, 0.7182], ["Br", "2i", 0.2512, 0.6883, 0.5163], ["Br", "2i", 0.2522, 0.8414, 0.0707], ["Br", "2i", 0.2587, 0.3622, 0.1294], ["Br", "2i", 0.2658, 0.0593, 0.3307]], "relaxed_in": "r²SCAN+rVV10", "before_relaxation": {"source": "a calculated one from the Alexandria database", "space_group": "P2_1/m", "cell": {"a": 8.277, "b": 4.357, "c": 13.876, "beta": 93.37}, "sites": [["Pu", "2e", 0.0816, 0.25, 0.1464], ["Sn", "2e", 0.5934, 0.25, 0.6354], ["Br", "2e", 0.1139, 0.25, 0.7909], ["Br", "2e", 0.1463, 0.25, 0.3633], ["Br", "2e", 0.4251, 0.25, 0.1804], ["Br", "2e", 0.6475, 0.25, 0.4313], ["Br", "2e", 0.8161, 0.25, 0.9847]]}}, "values": {"formation_energy_eV_per_atom": -1.422, "cohesive_energy_eV_per_atom": 3.5, "band_gap_eV": 0.91, "gap_is_direct": true, "least_direct_gap_eV": 0.91, "density_g_per_cm3": 5.54, "volume_Å3_per_atom": 32.65, "magnetic_order": "ferromagnetic", "kind_of_order_is_decided_in_this_method": false, "net_moment_μB_per_formula_unit": 5.0, "dimensions_of_bonding": 2, "is_polar": false, "nearest_neighbours_Å": {"Sn–Br": 2.74, "Pu–Br": 2.88}, "neighbours": {"Pu": "7 Br at 2.88 to 3.03 Å", "Sn": "6 Br at 2.74 to 3.49 Å [1 more Br at 3.71 Å]", "Br1": "2 Pu at 2.89 and 2.90 Å (100° apart)", "Br2": "3 Pu (1 at 2.98 and 2 at 3.03 Å)", "Br3": "3 Sn (1 at 2.74, 1 at 2.96 and 1 at 3.35 Å, the nearest two 97° apart)", "Br4": "2 Sn at 2.83 and 3.49 Å and 1 Pu at 2.95 Å", "Br5": "1 Pu at 2.88 Å and 1 Sn at 2.99 Å"}}, "notes_on_the_results": {"notes": ["The crystal's relaxation began in space group P2_1/m with 14 atoms in the primitive cell, and didn't keep that symmetry.", "Through its 7 Br, Pu shares edges with 4 Pu and 1 Sn, and a corner with 1 Sn. Through its 6 Br, Sn shares edges with 1 Pu and 4 Sn, and a corner with 1 Pu.", "The strongest bonds, judged by their lengths, form layers, and the shortest contact between those is Br–Br at 3.77 Å.", "The formation energy is relative to distorted δ-Pu (not its usual form, antiferromagnetic in r²SCAN+rVV10, unlike the real metal), grey Sn and solid Br₂.", "No energy above the hull was calculated in this method.", "The magnetic order is undecided, since the lowest states are too close to rank with confidence.", "The band gap is direct, at a point near k = (0.4, 0.41, 0.04). Both edges of the gap belong to the majority spin. The valence bands are as high at the zone-boundary point k = (0.5, 0.5, 0), to within 0.01 eV. The conduction bands are as low at a point near k = (0.39, 0.4, −0.17), to within 0.01 eV. r²SCAN puts the filled 5f levels of plutonium too high and the empty ones too low, so the real gap may be much wider than r²SCAN's, as it was by 1.5 to 2 eV in our tests of three dioxides. Here k is in the reciprocal axes of the conventional cell.", "The crystal's relaxation moved far from the starting structure.", "The f electrons can settle in several states here, and a plain start needn't reach the lowest. So after a first relaxation and search of the magnetic orders, the DFT code searched for it, on coarse settings and with no symmetry imposed. The r²SCAN+rVV10 structure and order were then found again, starting from that search's orbitals. A lower state may still exist, as in a larger cell. Each search of the orbitals was also tried with a negligible U, of 10⁻⁶ eV, which can change where it ends. The crystal isn't compared with competing phases, since their orbitals weren't searched in that way. The ground state wasn't run with spin–orbit coupling."]}, "run_times": {"relaxation_and_ground_state": ["The learned potential PET-OMat, first guess at the structure, which DFT may not use (14 atoms): 9 s on 4 vCPUs (Intel Xeon).", "r²SCAN+rVV10 single point, 22 runs (spin-polarised): from 16 s (14 atoms, 36 k-points, light settings) to 5.0 min (56 atoms, 6 k-points, light settings) on 16 vCPUs, summing to 30 min.", "r²SCAN+rVV10 single point, 27 runs (spin-polarised): from 84 s (14 atoms, 36 k-points, light settings) to 45 min (28 atoms, 24 k-points) on 4 vCPUs (Intel Xeon), summing to 3.3 h.", "r²SCAN+rVV10 single point (56 atoms, 24 k-points, spin-polarised): 60 min on 32 vCPUs (Intel Xeon).", "r²SCAN+rVV10 relaxation, 10 runs (spin-polarised): from 2.6 min (14 atoms, 100 k-points, 2 steps) to 20 min (14 atoms, 48 k-points, 24 steps) on 16 vCPUs (Intel Xeon), summing to 82 min.", "r²SCAN+rVV10 relaxation, with its SCF unconverged (56 atoms, 15 k-points, spin-polarised): 19 min on 16 vCPUs (Intel Xeon).", "r²SCAN+rVV10 relaxation, unfinished (56 atoms, 15 k-points, spin-polarised): 5.0 h on 32 vCPUs (Intel Xeon).", "r²SCAN+rVV10 single point, with its SCF unconverged (56 atoms, 24 k-points, spin-polarised): 38 min on 16 vCPUs (Intel Xeon).", "r²SCAN+rVV10 search for the lowest filling of the orbitals, 6 runs (6 k-points, spin-polarised, light settings): from 38 s (14 atoms) to 14 min (28 atoms) on 4 vCPUs (Intel Xeon), summing to 29 min.", "r²SCAN+rVV10 single point with band energies (14 atoms, 96 k-points, bands at 173 k-points, spin-polarised): 3.5 min on 16 vCPUs (Intel Xeon).", "r²SCAN+rVV10 single point with band energies (14 atoms, 96 k-points, bands at 39 k-points, spin-polarised): 9.6 min on 4 vCPUs (Intel Xeon).", "Together these used 254 vCPU-hours."]}}